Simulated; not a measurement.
{"formula": "RbUZrTe5", "space_group": "Pmma", "property": "relaxed structure and formation energy", "method": {"name": "r²SCAN+rVV10", "program": "dft", "known_error": "On compounds of Pa to Cm in our tests, with or without rVV10, it missed over 50 measured formation enthalpies by 0.07 to 0.08 eV per atom and 147 volumes by 2.2% on average. Its competing phases and elements may have used any of our builds. Put on one zero, their energies agreed within 0.13 meV per atom in nine of ten, but about one magnetic run in fifty ended in another state."}, "notes": ["A learned potential took the relaxation's first steps, and DFT finished it. No distortion of lower symmetry was looked for, except any that an order of spins or orbitals brings, so the crystal may be unstable against one.", "The values with spin–orbit coupling rest on a further run, with no atom moved and the spins started along c. All the others leave it out. With Pa to Cm we haven't tested the coupling's effect on the formation energy against measurement, and it can differ much between functionals and between programs.", "The hull is built from a list of measured and predicted phases of these elements, in the same method. Most of those were relaxed by a learned potential and then loosely by DFT, which in a few left the potential's cell as it was.", "In our tests the cohesive energies of 22 transition metals missed by 0.4 eV per atom on average, and a compound carries its elements' errors in proportion.", "In our tests the cohesive energies of Th to Cm missed by up to 1 eV per atom.", "The states at the Fermi level are averaged over about 0.1 eV.", "A label such as Te1 counts that element's sites, in the structure's order.", "The formation energy is relative to bcc Rb, α-U, ω-Zr (lower in r²SCAN+rVV10 than its usual form) and trigonal Te.", "Our list of phases has no other structure of this formula, so none was compared.", "A partly filled 5f shell has several states in r²SCAN, and a calculation can end in one that is up to 0.1 eV per atom above the lowest, with another gap and another ranking of the magnetic orders. In our tests, r²SCAN's volumes for metals with moments on uranium ran from 4% too small to 7% too large.", "The moments on uranium are the spins alone, without the orbital moment, which opposes the spin and is usually as large or larger. The real moments on uranium, and their order, may be quite different, and in many such metals they vanish.", "Uranium has no stable isotope, so this crystal is radioactive.", "DFT can miss strong correlation in the 5f bands of uranium, so the real states at the Fermi level may be quite different.", "r²SCAN+rVV10 can give a metal moments that are too large, or that the real one lacks, and can choose the wrong order."], "caution": "Some of these results are doubtful; see the notes after them.", "values": {"formation_energy_eV_per_atom": -1.049, "energy_above_hull_meV_per_atom": 14, "cohesive_energy_eV_per_atom": 4.22, "band_gap_eV": 0.0, "states_at_fermi_level_per_eV_per_atom": 0.33, "unenhanced_sommerfeld_coefficient_mJ_per_K2_per_mol_of_atoms": 0.79, "density_g_per_cm3": 6.4, "volume_Å3_per_atom": 34.14, "magnetic_order": "antiferromagnetic", "kind_of_order_is_decided_in_this_method": false, "net_moment_μB_per_formula_unit": 0.0, "formation_energy_with_spin_orbit_eV_per_atom": -1.05, "band_gap_with_spin_orbit_eV": 0.0, "states_at_fermi_level_with_spin_orbit_per_eV_per_atom": 0.37, "dimensions_of_bonding": 3, "is_polar": false, "nearest_neighbours_Å": {"Zr–Te": 2.89, "U–Te": 3.12, "Te–Te": 3.14, "Rb–Te": 3.86}, "neighbours": {"Rb": "12 Te at 3.86 to 4.13 Å", "U": "8 Te (2 at 3.12, 4 at 3.15 and 2 at 3.34 Å)", "Zr": "6 Te (2 at 2.89 and 4 at 2.92 Å) and 2 Zr at 3.14 Å [ZrTe₆ octahedron, angles 86 to 94°]", "Te1": "2 Zr at 2.89 Å (66° apart), 2 U at 3.34 Å and 2 Rb at 4.13 Å", "Te2": "2 Te at 3.14 Å, 2 U at 3.15 Å and 2 Rb at 3.93 Å", "Te3": "2 Zr at 2.92 Å, 1 U at 3.12 Å and 3 Rb (2 at 3.86 and 1 at 4.07 Å)"}, "shortest_distances_of_other_pairs_Å": {"U–Zr": 3.89}, "lowest_mixture_of_other_formulas": [{"formula": "ZrTe2", "space_group": "P-3m1", "share_of_atoms": 0.375, "formation_energy_eV_per_atom": -1.057, "structure_is_from": "the Materials Project"}, {"formula": "RbU2Te6", "space_group": "Amm2", "share_of_atoms": 0.375, "formation_energy_eV_per_atom": -0.968, "structure_is_by_analogy": true}, {"formula": "Rb2UTe3", "space_group": "C2/m", "share_of_atoms": 0.25, "formation_energy_eV_per_atom": -1.212, "structure_is_from": "the Materials Project"}], "energy_above_that_mixture_meV_per_atom": 14}, "structure": {"cell": {"a": 6.276, "b": 8.246, "c": 10.555}, "sites": [["Rb", "2e", 0.25, 0, 0.2155], ["U", "2f", 0.25, 0.5, 0.6623], ["Zr", "2b", 0, 0.5, 0], ["Te", "2f", 0.25, 0.5, 0.2297], ["Te", "4h", 0, 0.2424, 0.5], ["Te", "4k", 0.25, 0.2438, 0.8803]], "relaxed_in": "r²SCAN+rVV10", "before_relaxation": {"source": "a calculated one, made by putting other elements into a structure from the Materials Project or the Crystallography Open Database and relaxing it with the learned potential PET-OMat", "space_group": "Pmma", "cell": {"a": 6.28, "b": 8.548, "c": 10.53}, "sites": [["Rb", "2e", 0.25, 0, 0.2181], ["U", "2f", 0.25, 0.5, 0.6657], ["Zr", "2b", 0, 0.5, 0], ["Te", "2f", 0.25, 0.5, 0.2324], ["Te", "4h", 0, 0.2534, 0.5], ["Te", "4k", 0.25, 0.2507, 0.8798]]}}, "notes_on_the_results": {"notes": ["Through its 8 Te, U shares faces with 2 Zr, edges with 2 U, and corners with 2 U and 2 Zr. Through its 6 Te, Zr shares faces with 2 U and 2 Zr, and corners with 2 U. That count leaves out Rb.", "The magnetic order is undecided, since the lowest states are too close to rank with confidence."]}, "run_times": {"relaxation_and_ground_state": ["The learned potential PET-OMat, first guess at the structure, which DFT may not use (16 atoms): 7 s on 4 vCPUs (AMD EPYC).", "r²SCAN+rVV10 single point (16 atoms, 24 k-points, spin-polarised): 49 s on 4 vCPUs (Intel Xeon).", "r²SCAN+rVV10 single point, 12 runs: from 16 s (16 atoms, 90 k-points, light settings) to 2.2 min (32 atoms, 48 k-points, spin-polarised, light settings) on 16 vCPUs (Intel Xeon), summing to 11 min.", "r²SCAN+rVV10 relaxation, 4 runs (spin-polarised): from 4.1 min (16 atoms, 72 k-points, 6 steps) to 24 min (32 atoms, 96 k-points, 5 steps) on 16 vCPUs (Intel Xeon), summing to 41 min.", "r²SCAN+rVV10 single point, 5 runs (spin-polarised, light settings): from 2.2 min to 5.0 min (both of those: 32 atoms, 48 k-points) on 16 vCPUs (Intel Xeon), summing to 15 min.", "r²SCAN+rVV10 single point with band energies (32 atoms, 96 k-points, bands at 64 k-points, spin-polarised): 4.5 min on 16 vCPUs (Intel Xeon).", "r²SCAN+rVV10 single point with density of states (32 atoms, 30 k-points, 240-point k-mesh for the density of states, spin-polarised): 2.0 min on 16 vCPUs (Intel Xeon).", "r²SCAN+rVV10+SOC single point with density of states (32 atoms, 30 k-points, 240-point k-mesh for the density of states): 12 min on 16 vCPUs (Intel Xeon).", "Together these used 23 vCPU-hours."]}}